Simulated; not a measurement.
{"material": "amorphous SiO₂/largely crystalline HfO₂ with an oxide layer of 50% B and 50% Ce", "family": "dipole layers between amorphous silica and largely crystalline hafnia", "design": {"dopant": "B", "codopant": "Ce", "share": 50}, "added_cations_1e14_per_cm2": {"B": 3.63, "Ce": 3.63}, "method": "Learned potentials made this structure. NEP89 quenched the two films, and PET-MAD relaxed them, and then, with every mass set to 25 u, melted the middle of the stack at 5000 K, held it at 3200 K for 4.5 ps, cooled it to 1400 K in 9 ps and then to 100 K, and relaxed it. r²SCAN at 500 eV (PAW, Γ point, dipole correction) then relaxed it for up to 12 steps, towards 0.12 eV/Å. Atoms tagged 0 stayed where the potentials put them, and those tagged 2 moved as one body. The undoped stacks' and crystalline oxides' values were calculated beforehand in the DFT code, with the same PAW files. A threshold shift is the vacuum step of a blank, which is the same stack with a layer of HfO₂, less this stack's.", "check_against_measurements": "This method missed its check: for six elements, differences between mean shifts were 0.32 V off, where 0.25 was allowed and predicting no change gives 0.44. That supports a large change's direction, and not its size. The other quantities are unchecked. No measured shift was compared for B. No measured shift was compared for Ce.", "limits": "There is no silicon channel, gate metal or fixed charge, and the layer was put at the interface by hand. The potentials have no explicit long-range electrostatics. PET-MAD's energies favour large dipoles more than r²SCAN's do, so it probably exaggerates differences between layers. The slab's free faces can set its gap. The melt's height is fixed by an assumed volume for each oxide, which the added thickness mostly repeats.", "note": "This is one small glass. Its step scatters from glass to glass by 0.6 to 1.2 V, depending on the layer, so only the mean of many is a prediction. A state's shares are as the DFT code divides it among the atoms, and another division would give other shares.", "zero_of_the_shifts": "The blank only adds HfO₂ to HfO₂, which should shift nothing, yet its vacuum step lies 0.26 ± 0.05 V from that of the stack with no layer, for an unknown cause. So the zero of these shifts is unsure by about that much, and those from the blank were mostly more negative than the measured ones.", "threshold_shift_of_all_cells_V": {"mean": -0.518, "standard_error": 0.064, "cells": 124, "mean_from_the_stack_with_no_layer": -0.257}, "r2SCAN": {"vacuum_step_hafnia_less_silica_eV": -0.032, "slab_gap_eV": 0.697, "highest_filled_state_shares": {"O": 0.96, "Si": 0.0, "Hf": 0.04, "B": 0.0, "Ce": 0.0}, "lowest_empty_state_shares": {"O": 0.04, "Si": 0.0, "Hf": 0.0, "B": 0.0, "Ce": 0.95}, "threshold_shift_V": -1.493, "largest_force_left_eV_per_angstrom": 0.046, "dopants": {"B": {"effective_coordination_number": 2.96, "oxygen_bond_angstrom": 1.373, "share_of_its_oxygens_on_Si": 0.27, "share_of_its_oxygens_on_Hf": 0.64}, "Ce": {"effective_coordination_number": 4.72, "oxygen_bond_angstrom": 2.222, "share_of_its_oxygens_on_Si": 0.41, "share_of_its_oxygens_on_Hf": 0.71}}, "Si_O_Si_bridges": 42, "oxygens_on_one_Si": 13, "O_O_bonds": 0}, "structure_from_the_learned_potentials": {"cell_angstrom": [10.5, 10.5, 29.0], "elements": "O Si Si O O O Si O O O O Si O Si Si O Si Si O O O Si Si O O O O O O O O O Si O O O Si Si O O O Si O O O O Si O Si O Si O O O O Si O O Si Si O O Si Si O O Si O Si O O O Hf O O Hf O O Hf O O O Hf Hf Hf O O Hf O O Hf O O Hf O O O Hf O O O O O O Hf Hf O O O O O O O O O O O Hf Hf O O O O O O Hf Hf O O Hf O O Hf Hf Hf O O O O Hf O Hf Hf Hf O B O O O O O Ce O Ce O O O B O O Ce Ce O B O B", "tags": "1101111001111010111110111011011110010100000000110000011001111100100100001221221122211221221112221111111221112112122212211121221222112222211112211111111111111111111111", "positions_angstrom": [[1.936, 3.138, 9.734], [1.511, 7.989, 9.473], [0.545, 3.571, 8.897], [0.939, 0.834, 14.875], [10.169, 4.135, 10.158], [10.2, 5.241, 16.453], [5.502, 2.823, 11.151], [4.433, 6.752, 5.31], [5.133, 9.379, 5.806], [7.594, 1.178, 9.235], [4.871, 5.576, 9.532], [9.472, 6.753, 11.053], [2.453, 7.42, 12.431], [8.955, 9.348, 6.947], [7.697, 9.232, 11.368], [5.259, 4.156, 5.366], [1.641, 8.172, 15.942], [2.336, 0.076, 14.416], [4.064, 4.081, 16.709], [5.305, 1.358, 10.418], [8.761, 2.874, 12.085], [8.358, 6.497, 8.201], [1.697, 8.832, 12.163], [6.302, 2.534, 12.56], [3.924, 3.178, 11.491], [4.256, 7.725, 7.748], [8.578, 6.259, 9.78], [8.343, 7.771, 11.755], [6.817, 6.023, 8.124], [3.867, 5.779, 13.377], [3.552, 1.139, 14.642], [4.388, 6.893, 16.732], [6.164, 0.411, 9.435], [9.848, 2.943, 7.923], [9.446, 10.3, 8.161], [0.194, 8.795, 12.784], [4.066, 5.213, 5.744], [2.37, 3.604, 11.248], [5.896, 3.523, 7.777], [5.955, 1.586, 5.851], [10.474, 4.151, 5.634], [6.244, 3.152, 6.231], [1.408, 8.662, 7.984], [2.59, 8.597, 5.743], [10.284, 9.016, 6.021], [8.441, 7.936, 7.521], [7.9, 3.024, 13.497], [1.03, 2.984, 12.099], [6.064, 0.06, 6.465], [7.864, 3.404, 6.044], [1.165, 8.214, 6.451], [2.559, 4.74, 5.297], [1.379, 4.453, 7.8], [10.138, 1.629, 10.17], [7.302, 9.701, 12.859], [1.242, 4.994, 6.248], [0.971, 6.608, 6.28], [2.529, 6.726, 9.342], [10.111, 2.895, 11.236], [9.074, 0.572, 9.529], [6.489, 9.496, 10.257], [6.402, 3.833, 10.219], [9.262, 3.897, 6.708], [3.867, 6.323, 8.537], [1.925, 9.121, 10.562], [5.434, 0.229, 7.964], [4.122, 8.143, 6.15], [0.164, 7.413, 10.152], [6.134, 4.733, 8.838], [9.126, 5.378, 7.35], [7.634, 10.082, 6.308], [3.843, 5.244, 7.343], [3.927, 4.54, 18.682], [5.572, 7.767, 21.887], [5.571, 10.49, 21.693], [2.072, 7.299, 19.259], [9.072, 7.766, 21.885], [7.324, 5.28, 23.648], [5.686, 7.422, 18.936], [5.923, 5.334, 18.417], [9.074, 10.49, 21.694], [0.321, 2.84, 23.698], [9.072, 3.988, 23.275], [9.215, 0.492, 19.438], [7.167, 10.06, 17.05], [3.821, 5.281, 23.648], [9.07, 2.516, 21.885], [3.533, 5.524, 15.318], [3.821, 8.089, 23.7], [7.322, 2.839, 23.703], [9.199, 7.762, 19.39], [2.39, 0.569, 17.608], [8.212, 9.365, 18.69], [9.073, 9.237, 23.277], [0.322, 8.089, 23.699], [0.323, 0.031, 23.65], [9.953, 5.881, 12.322], [2.032, 0.061, 19.506], [7.34, 7.121, 19.988], [7.412, 1.293, 20.058], [3.982, 6.482, 19.788], [2.376, 3.128, 18.594], [3.103, 8.944, 19.622], [0.321, 5.281, 23.648], [2.073, 3.987, 23.274], [9.628, 1.477, 15.623], [8.883, 0.977, 17.462], [8.989, 6.746, 15.129], [7.322, 0.03, 23.65], [2.112, 5.521, 18.275], [5.223, 2.988, 19.13], [9.074, 5.24, 21.69], [0.287, 6.602, 19.996], [2.073, 10.49, 21.693], [5.573, 5.241, 21.692], [5.573, 2.516, 21.887], [2.078, 4.114, 14.909], [5.573, 3.987, 23.275], [7.322, 6.652, 22.174], [7.25, 4.499, 13.894], [5.671, 9.505, 18.628], [8.753, 3.75, 18.781], [2.073, 2.515, 21.885], [0.384, 1.466, 19.961], [3.822, 2.84, 23.701], [3.822, 1.4, 22.176], [6.905, 3.554, 18.092], [7.323, 8.089, 23.702], [2.071, 5.241, 21.692], [2.072, 9.237, 23.276], [9.451, 3.198, 14.425], [6.331, 1.357, 17.562], [0.321, 6.651, 22.174], [5.573, 9.237, 23.277], [0.321, 1.401, 22.175], [2.072, 7.767, 21.883], [3.822, 0.031, 23.651], [2.665, 9.25, 15.298], [9.177, 7.008, 17.588], [9.257, 8.563, 14.195], [0.19, 8.648, 15.478], [7.321, 1.401, 22.176], [3.822, 6.652, 22.174], [5.52, 0.875, 19.434], [8.566, 10.022, 15.384], [6.862, 4.853, 15.158], [1.672, 8.088, 17.524], [3.677, 1.124, 20.099], [5.968, 5.947, 15.304], [7.613, 1.743, 14.511], [8.964, 10.006, 10.734], [2.522, 2.281, 16.528], [1.904, 6.699, 15.263], [0.322, 4.09, 18.581], [5.832, 9.94, 15.496], [2.293, 5.175, 11.684], [0.124, 9.355, 19.556], [2.926, 6.13, 12.469], [7.208, 4.114, 16.225], [2.446, 10.102, 12.862], [0.229, 4.993, 14.261], [5.76, 0.55, 13.905], [0.336, 2.64, 16.831], [5.705, 6.862, 16.348], [6.582, 7.664, 17.009], [9.423, 6.366, 16.426]]}, "structure_after_r2SCAN": {"cell_angstrom": [10.5, 10.5, 29.0], "elements": "O Si Si O O O Si O O O O Si O Si Si O Si Si O O O Si Si O O O O O O O O O Si O O O Si Si O O O Si O O O O Si O Si O Si O O O O Si O O Si Si O O Si Si O O Si O Si O O O Hf O O Hf O O Hf O O O Hf Hf Hf O O Hf O O Hf O O Hf O O O Hf O O O O O O Hf Hf O O O O O O O O O O O Hf Hf O O O O O O Hf Hf O O Hf O O Hf Hf Hf O O O O Hf O Hf Hf Hf O B O O O O O Ce O Ce O O O B O O Ce Ce O B O B", "tags": "1101111001111010111110111011011110010100000000110000011001111100100100001221221122211221221112221111111221112112122212211121221222112222211112211111111111111111111111", "positions_angstrom": [[1.938, 3.13, 9.716], [1.525, 7.989, 9.446], [0.545, 3.571, 8.897], [1.037, 0.931, 14.681], [10.184, 4.168, 10.143], [10.325, 5.408, 16.295], [5.493, 2.854, 11.113], [4.433, 6.752, 5.31], [5.133, 9.379, 5.806], [7.598, 1.207, 9.204], [4.871, 5.578, 9.531], [9.489, 6.788, 11.015], [2.468, 7.469, 12.274], [8.955, 9.348, 6.947], [7.722, 9.266, 11.329], [5.259, 4.156, 5.366], [1.746, 8.27, 15.734], [2.422, 0.171, 14.247], [4.228, 4.238, 16.458], [5.319, 1.371, 10.415], [8.742, 2.853, 11.974], [8.358, 6.497, 8.201], [1.735, 8.902, 12.042], [6.29, 2.609, 12.521], [3.923, 3.197, 11.45], [4.256, 7.725, 7.748], [8.575, 6.263, 9.775], [8.368, 7.811, 11.713], [6.817, 6.023, 8.124], [4.01, 5.908, 13.146], [3.65, 1.234, 14.431], [4.517, 7.067, 16.508], [6.175, 0.431, 9.42], [9.848, 2.943, 7.923], [9.446, 10.3, 8.161], [0.224, 8.856, 12.61], [4.066, 5.213, 5.744], [2.37, 3.621, 11.22], [5.896, 3.523, 7.777], [5.955, 1.586, 5.851], [10.474, 4.151, 5.634], [6.244, 3.152, 6.231], [1.408, 8.662, 7.984], [2.59, 8.597, 5.743], [10.284, 9.016, 6.021], [8.441, 7.936, 7.521], [7.956, 3.125, 13.402], [1.036, 3.005, 12.072], [6.064, 0.06, 6.465], [7.864, 3.404, 6.044], [1.165, 8.214, 6.451], [2.559, 4.74, 5.297], [1.379, 4.453, 7.8], [10.172, 1.658, 10.116], [7.364, 9.752, 12.817], [1.242, 4.994, 6.248], [0.971, 6.608, 6.28], [2.525, 6.712, 9.332], [10.128, 2.912, 11.199], [9.083, 0.61, 9.501], [6.504, 9.519, 10.234], [6.42, 3.845, 10.204], [9.262, 3.897, 6.708], [3.867, 6.323, 8.537], [1.962, 9.173, 10.449], [5.434, 0.229, 7.964], [4.122, 8.143, 6.15], [0.162, 7.436, 10.096], [6.134, 4.733, 8.838], [9.126, 5.378, 7.35], [7.634, 10.082, 6.308], [3.843, 5.244, 7.343], [4.099, 4.746, 18.442], [5.689, 8.05, 21.58], [5.687, 10.773, 21.387], [2.223, 7.473, 19.027], [9.188, 8.049, 21.579], [7.44, 5.563, 23.342], [5.809, 7.629, 18.686], [6.058, 5.512, 18.159], [9.191, 10.773, 21.387], [0.438, 3.123, 23.392], [9.188, 4.27, 22.968], [9.326, 0.756, 19.202], [7.269, 10.263, 16.834], [3.937, 5.564, 23.342], [9.186, 2.799, 21.579], [3.721, 5.678, 15.099], [3.937, 8.372, 23.394], [7.438, 3.122, 23.397], [9.33, 8.016, 19.139], [2.505, 0.723, 17.304], [8.353, 9.621, 18.442], [9.19, 9.52, 22.97], [0.439, 8.372, 23.393], [0.439, 0.314, 23.344], [9.983, 5.906, 12.261], [2.137, 0.261, 19.223], [7.472, 7.366, 19.702], [7.511, 1.587, 19.744], [4.129, 6.693, 19.532], [2.51, 3.315, 18.329], [3.231, 9.158, 19.301], [0.437, 5.564, 23.342], [2.189, 4.27, 22.968], [9.741, 1.614, 15.434], [8.939, 1.259, 17.229], [9.054, 6.834, 14.951], [7.438, 0.312, 23.344], [2.27, 5.697, 18.046], [5.335, 3.179, 18.87], [9.19, 5.523, 21.384], [0.41, 6.864, 19.721], [2.189, 10.772, 21.387], [5.689, 5.524, 21.386], [5.689, 2.799, 21.581], [2.265, 4.246, 14.662], [5.689, 4.27, 22.969], [7.438, 6.935, 21.868], [7.301, 4.614, 13.686], [5.82, 9.692, 18.388], [8.898, 3.943, 18.545], [2.189, 2.798, 21.579], [0.497, 1.771, 19.637], [3.938, 3.123, 23.394], [3.938, 1.683, 21.87], [7.048, 3.708, 17.874], [7.439, 8.372, 23.396], [2.187, 5.524, 21.385], [2.189, 9.52, 22.969], [9.504, 3.338, 14.254], [6.385, 1.54, 17.278], [0.437, 6.934, 21.867], [5.689, 9.52, 22.97], [0.437, 1.684, 21.869], [2.188, 8.05, 21.577], [3.938, 0.314, 23.345], [2.783, 9.343, 15.104], [9.268, 7.192, 17.374], [9.3, 8.657, 14.04], [0.298, 8.705, 15.235], [7.437, 1.684, 21.87], [3.938, 6.935, 21.868], [5.614, 1.062, 19.18], [8.706, 10.146, 15.232], [6.97, 5.028, 14.948], [1.718, 8.234, 17.312], [3.772, 1.354, 19.79], [6.089, 6.129, 15.069], [7.676, 1.844, 14.401], [8.976, 10.06, 10.711], [2.67, 2.464, 16.276], [2.05, 6.794, 15.079], [0.485, 4.223, 18.387], [5.891, 10.044, 15.31], [2.286, 5.192, 11.644], [0.243, 9.646, 19.3], [2.979, 6.198, 12.32], [7.346, 4.312, 16.02], [2.494, 10.181, 12.7], [0.374, 5.089, 14.163], [5.811, 0.659, 13.756], [0.482, 2.832, 16.552], [5.838, 7.047, 16.118], [6.718, 7.854, 16.752], [9.511, 6.512, 16.248]]}, "run_times": ["melt and quench of 2 cells with the learned potential PET-MAD, 64 runs (166 atoms): 3,548 to 6,232 s each on 4 vCPUs (AMD EPYC, Intel Xeon).", "r²SCAN relaxation, 127 runs (166 atoms): 503 to 9,206 s each on 16 vCPUs (AMD EPYC, Intel Xeon).", "HSE06 single point, 4 runs (166 atoms): 653 to 1,732 s each on 16 vCPUs (AMD EPYC, Intel Xeon)."]}